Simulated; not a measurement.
{"formula": "Np2O4F", "space_group": "C2/m", "property": "Bader charges", "method": {"name": "r²SCAN+U (U = 1 eV on Np), with Bader's analysis of the density", "program": "our DFT code", "known_error": "In our tests on over 100 crystals, our DFT code's and VASP's mean charges of an element differed by 0.01 e in the median, and by about 0.3 e at most, in perchlorates, where our DFT code's match a calculation with all the electrons."}, "notes": ["Sites are numbered by element in the order of the structure's list, and are given only where an element's atoms differ by 0.05 e or more.", "A Bader charge is not an oxidation state: in a salt it's usually smaller, and in an alloy it also counts how the atoms share the space.", "Our own script averages the atoms' charges, and gives any maximum of the density on a bond between two like atoms of a non-metal or metalloid to those atoms.", "Electrons between the atoms, as in an electride, count as an atom's unless the density has a maximum there.", "The values leave out spin–orbit coupling.", "The remaining notes are on the crystal's structure and ground state.", "The ground state's moments on neptunium are the spins alone, without the orbital moments that spin–orbit coupling brings. The real moments on neptunium, and their order, may be quite different, or they may vanish.", "An order of f orbitals can distort a crystal far more here than it really does.", "r²SCAN+U can choose the wrong magnetic order, or give one to a crystal that really has none."], "caution": "The crystal's structure or ground state is in some doubt; see the notes after the results.", "structure": {"cell": {"a": 6.68, "b": 3.665, "c": 8.208, "beta": 108.66}, "sites": [["Np", "4i", 0.0951, 0, 0.292], ["O", "4i", 0.2021, 0, 0.5998], ["O", "4i", 0.4025, 0, 0.2188], ["F", "2a", 0, 0, 0]], "relaxed_in": "r²SCAN+U (U = 1 eV on Np)", "starting_structure": "a calculated one from the Alexandria database"}, "values": {"mean_charges_e": {"Np": 2.7, "O": -1.17, "F": -0.74}, "charges_of_unlike_sites_e": {"O1": -1.2, "O2": -1.13}, "mean_basin_volumes_Å3": {"Np": 15.1, "O": 12.5, "F": 14.8}}, "ground_state": {"method": "r²SCAN+U", "program": "our DFT code", "energy_above_hull_meV_per_atom": 89, "magnetic_order": "antiferromagnetic", "kind_of_order_is_decided_in_this_method": false}, "notes_on_the_results": {"notes": ["The remaining notes are on the crystal's structure and ground state.", "The crystal's relaxation began in space group R-3m with 7 atoms in the primitive cell, and didn't keep that symmetry.", "The magnetic order is undecided, since the lowest states are too close to rank with confidence.", "The crystal comes out as a metal with its U, which suits insulators: a U favours moments, and an order of charges or orbitals that would open a gap can be missed."]}, "run_times": {"this_property": ["Our DFT code, r²SCAN+U single point with Bader charges (14 atoms, 480 k-points, spin-polarised): 2.0 min on 16 vCPUs (Intel Xeon)."]}}